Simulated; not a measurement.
{"formula": "Sr4V2O4(Se2O5)(SeO3)4", "space_group": "Fdd2", "property": "the band gap in LAK, TASK, mTASK or HLE17, semilocal stand-ins for a hybrid", "method": {"name": "a meta-GGA made for gaps, starting from the crystal as relaxed in r²SCAN", "program": "VASP 6.6.1", "settings": {"functional": "mTASK"}, "run_in": "mTASK", "in_general": "Each meta-GGA is self-consistent on the ground state's structure and magnetic order, without spin–orbit coupling. Against measured gaps, our mean signed errors for s–p semiconductors and for insulators over 4.5 eV were: TASK +0.1 and −0.5 eV, mTASK +0.4 and +0.5, LAK −0.2 and −2.4, HLE17 −0.3 and −1.7, and r²SCAN −0.6 and −2.5. All were low for oxides with empty d shells, and TASK averaged −0.7 in oxides and fluorides. VASP gives the levels, and our own scripts find the band edges. Any check in GPAW calls Libxc through a wrapper of our own for LAK and HLE17, and makes some of its PAW files afresh."}, "structure": {"cell": {"a": 12.15, "b": 25.342, "c": 12.896}, "sites": [["Sr", "16b", 0.1076, 0.2142, 0], ["Sr", "16b", 0.1209, 0.3775, 0.9769], ["V", "16b", 0.1072, 0.1303, 0.2554], ["Se", "16b", 0.0992, 0.0617, 0.9579], ["Se", "16b", 0.1082, 0.4497, 0.7235], ["Se", "16b", 0.1233, 0.0235, 0.507], ["O", "8a", 0, 0, 0.44], ["O", "16b", 0.0156, 0.4236, 0.5312], ["O", "16b", 0.0339, 0.4056, 0.7978], ["O", "16b", 0.0388, 0.2131, 0.5551], ["O", "16b", 0.0474, 0.0524, 0.8367], ["O", "16b", 0.0585, 0.165, 0.1596], ["O", "16b", 0.0696, 0.0504, 0.6146], ["O", "16b", 0.0703, 0.1546, 0.3978], ["O", "16b", 0.0768, 0.2166, 0.802], ["O", "16b", 0.0808, 0.3279, 0.46], ["O", "16b", 0.0871, 0.3706, 0.1891]], "relaxed_in": "r²SCAN", "starting_structure": "a measured one from the Crystallography Open Database"}, "values": {"band_gap_in_mTASK_in_eV": 3.52, "excess_of_the_least_direct_gap_over_the_band_gap_in_mTASK_in_eV": 0}, "notes_on_the_results": {"notes": ["Band gap in mTASK, by VASP, on the structure that r²SCAN gave: 3.52 eV, direct, at Γ.", "Band gap in r²SCAN itself, by our DFT code in the ground state: 3.00 eV, direct, at Γ."]}, "run_times": {"this_calculation": ["VASP, mTASK ground state and band-edge search (66 atoms, 9 k-points): 2.4 h on 16 vCPUs (AMD EPYC)."]}}